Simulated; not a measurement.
{"formula": "YInTe3", "space_group": "Ama2", "property": "one free layer's structure and bands, and the energy to peel it off the crystal", "method": {"name": "r²SCAN+rVV10, with HSE06 for the gap that is marked so", "program": "dft", "known_error": "In our tests its exfoliation energies lay within the wide scatter of measurements for three crystals and 35% under the one measurement for a fourth, the gaps of 11 monolayers were on average a fifth narrower than tunnelling spectra give on a substrate (which itself narrows them), and the ionisation energies of three dichalcogenides were within 0.15 eV of the usual values on a substrate, so that with the narrow gaps their affinities came out 0.4 to 0.6 eV too large, while wide-gap BN's ionisation energy was 1.5 eV too small. Those tests were all without HSE06."}, "notes": ["The layer's other figures leave out spin–orbit coupling.", "The shortest contact between the crystal's layers is Te–Te.", "The layer was relaxed with about 14 Å of vacuum between its images, keeping its symmetry, and wasn't tested for distortions or unstable vibrations. Its cell is converged to about 0.3% by its stress, with any steps made between relaxations in fixed cells.", "The space group and the ground state are the bulk crystal's, as are the sizes of the errors in the later notes, though their warnings about the method hold for the layer too.", "The remaining notes are on the crystal's structure and ground state.", "Without spin–orbit coupling, a narrow gap in r²SCAN+rVV10 of a compound of Sb, Te, Hg or Tl can be too wide as well as too narrow.", "With spin–orbit coupling a gap in r²SCAN+rVV10 is usually too narrow, so it needn't be nearer the real one than the gap without."], "caution": "Some of these results are doubtful; see the notes after them.", "structure": {"free_layer": {"layer_group_in_its_standard_setting": "pm2_1n", "cell": {"a": 4.395, "b": 7.273, "gamma": 90.0}, "columns": ["element", "x", "y", "height_Å"], "atoms": [["Y", 0.5, 0.5385, -1.92], ["Y", 0.0, 0.0385, 1.92], ["In", 0.0, 0.9625, -3.014], ["In", 0.5, 0.4625, 3.014], ["Te", 0.5, 0.8017, -4.345], ["Te", 0.0, 0.3362, -3.406], ["Te", 0.0, 0.7741, -0.513], ["Te", 0.5, 0.2741, 0.513], ["Te", 0.5, 0.8362, 3.406], ["Te", 0.0, 0.3017, 4.345]], "relaxed_in": "r²SCAN+rVV10"}, "bulk_crystal": {"cell": {"a": 4.418, "b": 23.582, "c": 7.241}, "sites": [["Y", "4b", 0.25, 0.1684, 0], ["In", "4b", 0.25, 0.3759, 0.0702], ["Te", "4b", 0.25, 0.0679, 0.7297], ["Te", "4b", 0.25, 0.2709, 0.2661], ["Te", "4b", 0.25, 0.3966, 0.6966]], "relaxed_in": "r²SCAN+rVV10", "starting_structure": "a calculated one from the Alexandria database"}}, "values": {"exfoliation_energy_meV_per_Å2": 10.5, "exfoliation_energy_meV_per_atom": 34, "exfoliation_energy_from_a_better_stacking_meV_per_Å2": 14.8, "layer_band_gap_eV": 1.23, "layer_gap_is_direct": null, "layer_least_direct_gap_eV": 1.24, "layer_least_direct_gap_at": "Γ", "layer_band_gap_hse06_eV": 1.61, "layer_band_gap_with_spin_orbit_eV": 1.03, "layer_ionisation_energy_eV": 5.71, "layer_electron_affinity_eV": 4.48, "layer_magnetic_order": "none", "layer_thickness_between_outermost_nuclei_Å": 8.69, "layer_strain_when_freed_percent": {"least": -0.5, "greatest": 0.4}, "layer_spacing_in_the_crystal_Å": 11.79, "shortest_contact_between_layers_Å": 3.89}, "ground_state": {"method": "r²SCAN+rVV10", "program": "dft", "energy_above_hull_meV_per_atom": 41, "magnetic_order": "none"}, "notes_on_the_results": {"notes": ["By an estimate from runs of rigid layers, the crystal would gain 4.3 meV/Å² by sliding its layers to another stacking.", "The layer's gap comes out indirect, with its valence top at Γ and its conduction bottom at S, but by under 0.1 eV, too little for the method to settle.", "In HSE06, by the DFT code, at the same positions and without spin–orbit coupling, the layer's gap is 1.61 eV, direct or nearly so. The crystal's gap in HSE06 is 1.43 eV.", "In the DFT code's r²SCAN+rVV10, the layer's gap is 1.03 eV with spin–orbit coupling and 1.23 eV without."]}, "run_times": {"this_property": ["r²SCAN+rVV10 single point, 16 runs (10 atoms): from 18 s (15 k-points, cell with vacuum) to 42 s (60 k-points) on 4 vCPUs (AMD EPYC), summing to 6.9 min.", "r²SCAN+rVV10 single point, 17 runs (10 atoms, 60 k-points): 9 to 15 s each on 16 vCPUs (AMD EPYC), summing to 3.5 min.", "r²SCAN+rVV10 relaxation in a fixed cell, 4 runs (10 atoms, 20 k-points, cell with vacuum): from 13 s (4 steps) to 18 s (6 steps) on 16 vCPUs (AMD EPYC), summing to 67 s.", "r²SCAN+rVV10 single point with band energies, 3 runs (10 atoms, cell with vacuum): from 16 s (24 k-points, bands at 16 k-points) to 29 s (18 k-points, bands at 57 k-points) on 16 vCPUs (AMD EPYC), summing to 69 s.", "r²SCAN+rVV10 single point with band energies (10 atoms, 18 k-points, bands at 16 k-points, cell with vacuum): 35 s on 4 vCPUs (AMD EPYC).", "HSE06 single point with band energies (10 atoms, 18 k-points, bands at 1 k-point): 35 s on 32 vCPUs (AMD EPYC).", "HSE06 single point with band energies (10 atoms, 48 k-points, bands at 2 k-points): 53 s on 16 vCPUs (Intel Xeon).", "r²SCAN+rVV10+SOC single point with band energies, 2 runs (10 atoms, 15 k-points, cell with vacuum): 34 s (bands at 12 k-points) and 35 s (with a search for the band edges over many further k-points) on 16 vCPUs (AMD EPYC).", "Together these used 2.9 vCPU-hours."]}}